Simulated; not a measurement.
{"formula": "Co3Mn3V2O16", "space_group": "P1", "property": "band gap and magnetic moments under pressure", "method": {"name": "r²SCAN+U (U = 2.3 eV on Co, 1.7 eV on Mn and 1 eV on V), from cells of slightly less and more volume with the shape and atoms relaxed, at 0 K", "program": "dft", "known_error": "In our tests of r²SCAN on nine mostly stiff crystals without moments, the gap's dE/d ln V was on average 1.0 eV from the measured one and its dE/dP 7 meV per GPa, though a soft crystal's error per GPa can be many times that, and those tests say nothing of a magnet's slopes."}, "notes": ["The remaining notes are on the crystal's structure and ground state.", "In our tests on oxides, the gap in r²SCAN with a U missed measured ones by 0.5 eV on average, and was about as often too wide as too narrow.", "r²SCAN+U can choose the wrong magnetic order, or give one to a crystal that really has none.", "With a U, an order of the d orbitals can distort a crystal far more than it really does."], "caution": "Some of these results are doubtful; see the notes after them.", "values": {"gap_slope_with_pressure_meV_per_GPa": null, "gap_slope_with_log_volume_eV": null, "least_direct_gap_slope_with_log_volume_eV": null, "log_moment_slope_with_log_volume": 1.55, "hydrostatic_bulk_modulus_GPa": 136}, "structure": {"cell": {"a": 5.62, "b": 5.638, "c": 8.711, "alpha": 88.95, "beta": 89.3, "gamma": 60.13}, "sites": [["Co", "1a", 0, 0, 0], ["Co", "1a", 0.1654, 0.6639, 0.4965], ["Co", "1a", 0.656, 0.1727, 0.4995], ["Mn", "1a", 0.4903, 0.9993, 0.9946], ["Mn", "1a", 0.6578, 0.6615, 0.4949], ["Mn", "1a", 0.9996, 0.4906, 0.9946], ["V", "1a", 0.1577, 0.1563, 0.7078], ["V", "1a", 0.4952, 0.4867, 0.2095], ["O", "1a", 0.1649, 0.1638, 0.109], ["O", "1a", 0.1757, 0.6567, 0.1155], ["O", "1a", 0.3085, 0.875, 0.8729], ["O", "1a", 0.3123, 0.3135, 0.8727], ["O", "1a", 0.343, 0.7964, 0.3737], ["O", "1a", 0.3474, 0.3568, 0.3747], ["O", "1a", 0.4803, 0.0037, 0.6149], ["O", "1a", 0.485, 0.5011, 0.6066], ["O", "1a", 0.6571, 0.6585, 0.1162], ["O", "1a", 0.658, 0.1718, 0.1172], ["O", "1a", 0.7854, 0.357, 0.3731], ["O", "1a", 0.8304, 0.8325, 0.8941], ["O", "1a", 0.832, 0.8343, 0.3967], ["O", "1a", 0.8715, 0.3119, 0.8733], ["O", "1a", 0.9961, 0.0053, 0.6156], ["O", "1a", 0.997, 0.4888, 0.6148]], "relaxed_in": "r²SCAN+U (U = 2.3 eV on Co, 1.7 eV on Mn and 1 eV on V)", "starting_structure": "a calculated one from the Alexandria database"}, "ground_state": {"method": "r²SCAN+U", "program": "dft", "energy_above_hull_meV_per_atom": 97, "band_gap_eV": 1.38, "magnetic_order": "ferromagnetic", "kind_of_order_is_decided_in_this_method": false}, "notes_on_the_results": {"notes": ["With 2% less and more volume (steps of 0.02 in ln V), and the shape and atoms relaxed, in the same magnetic order, the pressure changes by +2.89 and −2.54 GPa, which is a bulk modulus of 136 GPa. Each 1% of volume changes a by 0.30%, b by 0.29% and c by 0.42%, and the angles too.", "The r²SCAN+U gap changes by −11 meV when squeezed and by −57 meV when stretched. Those make no single slope. The squeezed side alone gives a dE/d ln V of 0.54 eV and the stretched side −2.86, and neither counts as a result.", "The least direct gap changes by +50 meV when squeezed and by −61 meV when stretched. Those make no single slope. The squeezed side alone gives a dE/d ln V of −2.50 eV and the stretched side −3.06, and neither counts as a result.", "The integral of the spin density's size, which is 0.52 μB per atom, changes by −2.81% when squeezed and by +3.38% when stretched, so d ln m/d ln V is 1.55. The net moment doesn't change.", "The remaining notes are on the crystal's structure and ground state.", "The crystal's relaxation began in space group Cm with 24 atoms in the primitive cell, and didn't keep that symmetry.", "The magnetic order is undecided, since the lowest states are too close to rank with confidence."]}, "run_times": {"this_property": ["r²SCAN+U relaxation in a fixed cell, 9 runs (24 atoms, 196 k-points, spin-polarised): from 3.3 min (3 steps) to 17 min (6 steps) on 16 vCPUs, summing to 92 min.", "r²SCAN+U single point with band energies, 3 runs (24 atoms, 196 k-points, spin-polarised): from 2.1 min (bands at 71 k-points) to 4.6 min (bands at 101 k-points) on 16 vCPUs (Intel Xeon), summing to 9.7 min.", "Together these used 27 vCPU-hours."]}}